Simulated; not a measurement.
{"formula": "LaY2Ni4Ga2", "space_group": "C2/m", "property": "Bader charges", "method": {"name": "r²SCAN, with Bader's analysis of the density", "program": "our DFT code", "known_error": "In our tests on over 100 crystals, our DFT code's and VASP's mean charges of an element differed by 0.01 e in the median, and by about 0.3 e at most, in perchlorates, where our DFT code's match a calculation with all the electrons."}, "notes": ["Sites are numbered by element in the order of the structure's list, and are given only where an element's atoms differ by 0.05 e or more.", "A Bader charge is not an oxidation state: in a salt it's usually smaller, and in an alloy it also counts how the atoms share the space.", "Our own script averages the atoms' charges, and gives any maximum of the density on a bond between two like atoms of a non-metal or metalloid to those atoms.", "Electrons between the atoms, as in an electride, count as an atom's unless the density has a maximum there."], "values": {"mean_charges_e": {"La": 1.34, "Y": 1.55, "Ni": -0.87, "Ga": -0.47}, "charges_of_unlike_sites_e": {"Ni1": -1.05, "Ni2": -0.7}, "mean_basin_volumes_Å3": {"La": 22.7, "Y": 16.3, "Ni": 17.6, "Ga": 19.3}}, "structure": {"cell": {"a": 9.94, "b": 4.155, "c": 8.054, "beta": 98.5}, "sites": [["La", "2a", 0, 0, 0], ["Y", "4i", 0.3745, 0, 0.615], ["Ni", "4i", 0.0853, 0, 0.6307], ["Ni", "4i", 0.2592, 0, 0.9126], ["Ga", "4i", 0.3207, 0, 0.2234]], "relaxed_in": "r²SCAN", "starting_structure": "a calculated one from the Open Quantum Materials Database"}, "ground_state": {"method": "r²SCAN", "program": "our DFT code", "energy_above_hull_meV_per_atom": 8, "magnetic_order": "none"}, "run_times": {"this_property": ["Our DFT code, r²SCAN single point with Bader charges (9 atoms, 576 k-points): 18 s on 16 vCPUs (AMD EPYC)."]}}